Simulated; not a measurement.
{"formula": "Sc2PdCuIn4", "space_group": "Amm2", "property": "electric field gradients and quadrupole couplings", "method": {"name": "r²SCAN", "program": "our DFT code", "known_error": "In our tests on 74 crystals, 83 quadrupole couplings of various elements lay typically 10% from the measured ones, and within 25% four times in five, though small ones can be far off."}, "notes": ["The gradients are for atoms at rest. Vzz is the tensor's principal value of largest size. A coupling is the size of eQVzz/h, for the isotope's tabulated quadrupole moment Q (Stone, IAEA, INDC(NDS)-0833, 2021). A site's number counts its element's sites in the structure's order.", "Spin–orbit coupling is left out, which can move the gradients at and beside In. In our tests it moved some heavy elements' by next to nothing, and Bi's in Bi₂Se₃ by over half.", "The gradient at Pd is what is left of large parts that cancel. In our repeats of gradients over 0.3 × 10²¹ V/m² that passed our other checks, our DFT code's and VASP's sizes differed by over a quarter at 3 of 36 sites of Pd and 12 of 55 of Pt."], "caution": "Some of these results are doubtful; see the notes after them.", "structure": {"cell": {"a": 7.23, "b": 4.322, "c": 10.288}, "sites": [["Sc", "2a", 0, 0, 0], ["Sc", "2b", 0.5, 0, 0.1449], ["Pd", "2a", 0, 0, 0.2804], ["Cu", "2b", 0.5, 0, 0.8635], ["In", "4c", 0.2078, 0, 0.708], ["In", "4c", 0.3, 0, 0.436]], "relaxed_in": "r²SCAN", "starting_structure": "a calculated one from the Open Quantum Materials Database"}, "values": {"sites": {"Sc1": {"Vzz_1e21_V_per_m2": 2.27, "asymmetry": 0.82, "isotope": "45Sc", "quadrupole_coupling_size_MHz": 12.1, "highest_NQR_line_MHz": 2.4}, "Sc2": {"Vzz_1e21_V_per_m2": 1.27, "asymmetry": 0.74, "isotope": "45Sc", "quadrupole_coupling_size_MHz": 6.73, "highest_NQR_line_MHz": 1.36}, "Pd": {"Vzz_1e21_V_per_m2": 4.26, "asymmetry": 0.37, "isotope": "105Pd", "quadrupole_coupling_size_MHz": 68.0, "highest_NQR_line_MHz": 19.9}, "Cu": {"Vzz_1e21_V_per_m2": 2.08, "asymmetry": 0.22, "Vzz_axis": "along a", "isotope": "63Cu", "quadrupole_coupling_size_MHz": 11.0, "highest_NQR_line_MHz": 5.57}, "In1": {"Vzz_1e21_V_per_m2": 8.73, "asymmetry": 0.17, "isotope": "115In", "quadrupole_coupling_size_MHz": 163, "highest_NQR_line_MHz": 27.1}, "In2": {"Vzz_1e21_V_per_m2": 5.46, "asymmetry": 0.28, "isotope": "115In", "quadrupole_coupling_size_MHz": 102, "highest_NQR_line_MHz": 16.9}}}, "ground_state": {"method": "r²SCAN", "program": "our DFT code", "energy_above_hull_meV_per_atom": 43, "magnetic_order": "none"}, "notes_on_the_results": {"notes": ["By Löwdin's projections, Cu's d orbitals hold 9.72 electrons, and dxy + dx²−y² − (dxz + dyz)/2 − dz² is 0.00, with z along the axis of Vzz. These counts move charge from anions to cations, so they compare only between sites with like neighbours, and to about 0.03 electron. A positive imbalance makes Vzz more positive, but uneven p orbitals, which aren't counted, often outweigh it.", "At Sc1, Sc2, Pd, In1 and In2, a coarser mesh of k-points may change the gradient by up to a quarter, or by 0.04 × 10²¹ V/m² where it is small.", "Where the asymmetry is near 1, Vzz's sign and axis say little."]}, "run_times": {"this_property": ["Our DFT code, r²SCAN single point with electric field gradients, 2 runs (8 atoms): 25 s (1,344 k-points) and 43 s (2,700 k-points) on 16 vCPUs (AMD EPYC).", "Our DFT code, r²SCAN single point (8 atoms, 576 k-points): 69 s on 4 vCPUs (Intel Xeon).", "Together these used 23 vCPU-minutes."]}}